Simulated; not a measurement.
{"material": "amorphous Hf₇₆Ti₂₄ oxide", "nominal_atomic_percent": {"Hf": 25.33, "O": 66.67, "Ti": 8.0}, "how_its_cells_were_made": "The learned potential PET-MAD-S 1.6 cooled 6 melts of about 100 atoms (starting temperature 4100 to 4500 K) at 90 to 99 K/ps, with its pressure corrected to DFT's, to 45% of their starting temperature, and then to 300 K in a few ps. VASP, in r²SCAN+rVV10 without spin, then relaxed each glass's atoms and volume at 0 K. Springs kept the hot anions from pairing. So fast a quench leaves more disorder than a real glass has, and the composition may really crystallise or unmix.", "cell": "Number 1 of 6. One cell's values scatter about the glass's.", "atoms_in_the_cell": {"Hf": 25, "O": 66, "Ti": 8}, "structure": {"method": "A learned potential's quench, last relaxed in r²SCAN+rVV10 by our DFT code.", "cubic_cell_side_angstrom": 10.632, "positions_angstrom": {"Hf": [[5.19, 4.48, 2.45], [3.49, 9.43, 0.71], [9.07, 0.92, 5.05], [1.03, 10.59, 9.09], [4.95, 0.02, 8.84], [0.38, 8.42, 5.98], [10.3, 6.35, 0.35], [8.09, 4.86, 6.19], [3.29, 2.83, 7.61], [7.53, 2.06, 2.02], [3.16, 4.27, 4.65], [1.88, 6.76, 2.65], [10.46, 2.64, 7.17], [6.79, 9.52, 2.72], [5.41, 6.98, 4.7], [3.06, 7.99, 7.75], [1.85, 0.8, 5.3], [3.47, 5.84, 10.48], [8.06, 5.95, 2.51], [10.36, 3.85, 3.58], [0.79, 5.62, 7.96], [7.14, 2.12, 7.44], [10.1, 9.06, 2.95], [8.25, 4.08, 9.9], [5.2, 5.6, 7.49]], "O": [[9.73, 10.41, 9.64], [8.4, 10.06, 3.81], [3.37, 0.86, 1.25], [7.65, 0.02, 1.18], [4.94, 9.47, 7.18], [1.56, 10.07, 0.31], [4.26, 4.29, 8.83], [1.47, 3.71, 8.04], [6.13, 6.56, 2.82], [5.23, 4.98, 0.48], [8.96, 2.23, 3.42], [10.49, 0.2, 2.1], [10.04, 4.75, 6.78], [5.07, 4.98, 4.52], [7.19, 4.08, 2.47], [2.38, 9.38, 5.62], [3.33, 5.27, 2.6], [2.96, 3.75, 0.17], [4.1, 2.92, 3.39], [5.48, 2.5, 1.36], [0.28, 2.31, 5.13], [0.07, 10.2, 4.83], [3.46, 7.38, 4.0], [6.5, 3.1, 9.42], [1.73, 1.24, 7.51], [7.21, 0.58, 5.98], [8.77, 5.15, 4.31], [7.73, 8.5, 9.41], [10.1, 6.93, 9.01], [1.07, 9.05, 7.83], [0.37, 7.61, 4.1], [3.58, 4.64, 6.61], [3.3, 7.45, 1.04], [1.32, 4.96, 4.14], [8.49, 2.82, 5.95], [8.85, 2.89, 8.41], [8.64, 2.69, 0.56], [2.05, 9.01, 2.7], [0.85, 2.91, 2.03], [6.2, 0.86, 3.21], [4.07, 0.34, 4.71], [10.02, 5.24, 2.15], [8.3, 5.84, 0.45], [1.04, 1.84, 10.33], [8.32, 8.03, 2.43], [6.38, 3.92, 6.88], [4.27, 7.07, 6.41], [7.79, 5.63, 8.29], [3.17, 9.61, 9.13], [1.51, 5.62, 0.84], [0.23, 7.83, 1.49], [9.77, 0.79, 7.0], [9.19, 7.85, 6.64], [2.85, 2.53, 5.63], [10.43, 4.52, 9.89], [2.2, 0.94, 3.35], [4.62, 9.61, 2.5], [6.99, 0.53, 8.83], [4.56, 6.91, 8.93], [5.07, 1.45, 7.1], [5.33, 9.79, 10.57], [6.74, 6.42, 6.11], [2.14, 6.61, 9.08], [4.0, 1.75, 9.35], [5.9, 8.99, 4.62], [1.54, 6.86, 6.6]], "Ti": [[8.03, 10.2, 10.01], [5.51, 10.52, 5.81], [8.49, 7.35, 8.24], [1.16, 3.56, 0.32], [1.34, 0.96, 1.55], [3.32, 9.18, 3.91], [4.87, 3.14, 10.3], [4.3, 1.21, 2.81]]}}, "density": {"method": "The volume that VASP's r²SCAN+rVV10 gave after the learned potential's quench.", "known_error": "It was 4% from the measured density (root mean square) in 45 oxide glasses and dense films.", "g_per_cm3": 8.15}, "thermal_conductivity": {"method": "Calculated by the harmonic theory of Allen and Feldman, in r²SCAN+rVV10 without spin, by our plane-wave PAW DFT code. That relaxed the cell's atoms again at its volume, to 0.003 eV/Å, and found its force constants by perturbation theory, at 500 eV and Γ. They were interpolated to 4×4×4 wavevectors, with the long-ranged forces of the Born charges. A mode's diffusivity sums its couplings to the others by the heat flux, and we gave that sum's delta function a Gaussian's standard deviation of 1.2 meV, which is four spacings of the lower half of the modes. The modes have Bose–Einstein statistics, and the structure is frozen at every temperature. Anharmonicity, the long free paths of sound waves, any electrons' heat and a film's interfaces are left out.", "known_error": "It usually reads low, and it failed its check on films. For about 55 bulk oxide glasses at room temperature, it gave a median 0.8 of the measured value, and 0.65 to 1.1 for eight in ten. About a quarter of those were measured as diffusivities, which we multiplied by our own heat capacities. For 19 oxide and nitride films the median was 0.8 too, but that range was 0.5 to 1.6, and it predicted the changes between one laboratory's films no better than assuming none. In–Zn and In–Ga–Zn oxides read 0.45 to 0.75, and no oxide of Hf or Zr could be checked. Other temperatures are nearly unchecked, and the cold values can be much lower still, as Si₃N₄'s was at 100 K.", "at_300_k_w_per_m_k": 0.841, "along_x_y_and_z_at_300_k_w_per_m_k": [0.853, 0.83, 0.84], "by_temperature_w_per_m_k": {"100 K": 0.385, "150 K": 0.549, "200 K": 0.677, "250 K": 0.772, "300 K": 0.841, "400 K": 0.928, "500 K": 0.977, "600 K": 1.01}}, "dielectric_response": {"method": "Perturbation theory in r²SCAN+rVV10 by our DFT code, on a shifted 2×2×2 mesh, with the ions' part from the harmonic modes at Γ. One soft mode can dominate that part in a cell.", "known_error": "These weren't themselves checked against measurements. In 356 oxide cells both constants were a median 2% above those of a method in VASP, whose static constant erred by about 25% against measured oxides. That one was 1.6 to 1.8 times too high for five of nine films with much La or Zr, and only 0.4 to 0.6 of the four highest measured constants, those of Nb₂O₅, SrTa₂O₆, LaLuO₃ and a bismuth borate.", "electronic_dielectric_constant": 4.59, "static_dielectric_constant": 21.2, "mean_born_charges_e": {"Hf": 5.12, "O": -2.51, "Ti": 4.7}}, "run_times": ["r²SCAN+rVV10 relaxation, perturbation theory with a field and Allen–Feldman sums in our DFT code (99 atoms): 746 s on 16 vCPUs (AMD EPYC)."]}